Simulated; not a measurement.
{"formula": "SrHgO2", "space_group": "R-3m", "property": "Bader charges", "method": {"name": "r²SCAN, with Bader's analysis of the density", "program": "our DFT code", "known_error": "In our tests on over 100 crystals, our DFT code's and VASP's mean charges of an element differed by 0.01 e in the median, and by about 0.3 e at most, in perchlorates, where our DFT code's match a calculation with all the electrons."}, "notes": ["A Bader charge is not an oxidation state: in a salt it's usually smaller, and in an alloy it also counts how the atoms share the space.", "Our own script averages the atoms' charges, and gives any maximum of the density on a bond between two like atoms of a non-metal or metalloid to those atoms.", "The values leave out spin–orbit coupling.", "The remaining notes are on the crystal's structure and ground state.", "A measured crystal that otherwise matches it is reported with a distortion to a lower symmetry, which the calculated one lacks.", "The gap in r²SCAN is typically 20 to 30% too narrow, by our tests."], "structure": {"cell": {"a": 3.834, "c": 19.059}, "sites": [["Sr", "3a", 0, 0, 0], ["Hg", "3b", 0, 0, 0.5], ["O", "6c", 0, 0, 0.3969]], "relaxed_in": "r²SCAN", "starting_structure": "a measured one from the Crystallography Open Database"}, "values": {"mean_charges_e": {"Sr": 1.63, "Hg": 0.77, "O": -1.2}, "mean_basin_volumes_Å3": {"Sr": 17.3, "Hg": 28.8, "O": 17.3}}, "ground_state": {"method": "r²SCAN", "program": "our DFT code", "energy_above_hull_meV_per_atom": 0, "magnetic_order": "none"}, "notes_on_the_results": {"notes": ["The remaining notes are on the crystal's structure and ground state.", "The crystal's relaxation began in space group P3_221 with 12 atoms in the primitive cell, and ended within 0.03 Å of the higher symmetry of space group R-3m."]}, "run_times": {"this_property": ["Our DFT code, r²SCAN single point with Bader charges (4 atoms, 500 k-points): 5 s on 4 vCPUs (AMD EPYC)."]}}